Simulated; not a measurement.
{"formula": "BaMnCuAs2", "space_group": "I-4m2", "property": "Bader charges", "method": {"name": "r²SCAN, with Bader's analysis of the density", "program": "our DFT code", "known_error": "In our tests on over 100 crystals, our DFT code's and VASP's mean charges of an element differed by 0.01 e in the median, and by about 0.3 e at most, in perchlorates, where our DFT code's match a calculation with all the electrons."}, "notes": ["A Bader charge is not an oxidation state: in a salt it's usually smaller, and in an alloy it also counts how the atoms share the space.", "Our own script averages the atoms' charges, and gives any maximum of the density on a bond between two like atoms of a non-metal or metalloid to those atoms.", "Electrons between the atoms, as in an electride, count as an atom's unless the density has a maximum there.", "The remaining notes are on the crystal's structure and ground state.", "r²SCAN can give a metal moments that are too large, or that the real one lacks, and can choose the wrong order."], "values": {"mean_charges_e": {"Ba": 1.35, "Mn": 0.85, "Cu": 0.12, "As": -1.16}, "mean_basin_volumes_Å3": {"Ba": 26.9, "Mn": 13.3, "Cu": 14.8, "As": 27.8}}, "structure": {"cell": {"a": 4.141, "c": 12.908}, "sites": [["Ba", "2a", 0, 0, 0], ["Mn", "2c", 0, 0.5, 0.25], ["Cu", "2d", 0, 0.5, 0.75], ["As", "4e", 0, 0, 0.3575]], "relaxed_in": "r²SCAN", "starting_structure": "a calculated one from the Alexandria database"}, "ground_state": {"method": "r²SCAN", "program": "our DFT code", "energy_above_hull_meV_per_atom": 4, "magnetic_order": "ferromagnetic"}, "run_times": {"this_property": ["Our DFT code, r²SCAN single point with Bader charges (5 atoms, 800 k-points, spin-polarised): 71 s on 4 vCPUs (AMD EPYC)."]}}